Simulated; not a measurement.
{"formula": "TiNb2Zn6", "space_group": "P6/mmm", "property": "magnetic ground state among collinear orders", "method": {"name": "r²SCAN", "program": "dft", "known_error": "On metals with no moment on V to Ni or in an f shell in our tests, it told rightly whether a magnet has a net moment or is an antiferromagnet in 4 of 7, gave moments to 7 of 18 that have no magnetic order, and made weak magnets' moments several times too large. Its competing phases and elements may have used any of our builds. Put on one zero, their energies agreed within 0.13 meV per atom in nine of ten, but about one magnetic run in fifty ended in another state."}, "notes": ["The moments are spins alone, and a site's is that within a sphere whose radius is about 0.4 of its atom's shortest bond."], "caution": "Some of these results are doubtful; see the notes after them.", "values": {"magnetic_order": "ferromagnetic", "kind_of_order_is_decided_in_this_method": false, "net_moment_μB_per_formula_unit": 0.1, "magnetisation_T": 0.009, "site_moments_μB": {"Ti": 0.14}, "spin_polarisation_at_fermi_level_percent": -6, "list_of_orders": [{"order": "parallel spins", "energy_meV_per_magnetic_atom": -3.3}, {"order": "no moments", "energy_meV_per_magnetic_atom": 0}]}, "structure": {"cell": {"a": 7.299, "c": 2.951}, "sites": [["Ti", "1a", 0, 0, 0], ["Nb", "2c", "1/3", "2/3", 0], ["Zn", "6k", 0.3322, 0, 0.5]], "relaxed_in": "r²SCAN", "starting_structure": "a calculated one from the Alexandria database"}, "ground_state": {"method": "r²SCAN", "program": "dft", "energy_above_hull_meV_per_atom": 115}, "notes_on_the_results": {"notes": ["By their coarse meshes of k-points, the list's energies can be several meV off.", "The polarisation is averaged over about 0.1 eV, and is negative since it favours the minority spin.", "The magnetic order is undecided, since the lowest states are too close to rank with confidence. The values are for one of them. DFT often gives a metal weak moments that the real one lacks, so this one's may not be real.", "This is the lowest state found from six collinear starts. The list's distances and energies, per Ti, are from rougher runs with fewer k-points, on the structure relaxed from parallel spins. With the full k-points, and relaxed only where that promised a gain, the best other state lies 0.3 meV per Ti higher."]}}